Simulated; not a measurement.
{"formula": "CsCl", "space_group": "Pm-3m", "property": "sound speeds, the Debye temperature, and rough estimates of the thermal conductivity", "method": {"name": "Christoffel's equation for sound, starting from the crystal as relaxed in PBE", "program": "dft", "run_in": "PBE", "by_quantity": ["Debye temperature, longitudinal speed of sound, transverse speed of sound: PBE, from the elastic constants"], "in_general": "The elastic constants, from strained cells in the ground state's own method, give the speeds and the Debye temperature. Cahill's model gives the conductivity of a glass, and Slack's formula a rough one for the crystal, with no scattering calculated and the anharmonicity guessed from Poisson's ratio. In our test on 51 measured crystals, with r²SCAN's elastic constants, Slack's was typically off by a factor of 2.6, either way. The ground state's own program gives the stresses. Our own scripts fit the elastic constants to them, and apply the published formulas."}, "values": {"longitudinal_sound_speed_of_a_polycrystal_in_km/s": 2.55, "shear_sound_speed_of_a_polycrystal_in_km/s": 1.41, "Debye_mean_of_the_sound_speeds_in_km/s": 1.53, "highest_sound_speed_in_any_direction_in_km/s": 2.94, "lowest_sound_speed_in_any_direction_in_km/s": 1.14, "acoustic_impedance_of_a_polycrystal_in_MRayl": 9.6, "Debye_temperature_from_the_elastic_constants_in_K": 136, "least_lattice_thermal_conductivity_at_300_K_by_Cahill's_model_in_W/(m_K)": 0.26, "lattice_thermal_conductivity_at_300_K_by_Slack's_formula_in_W/(m_K)": 1.7}, "structure": {"cell": {"a": 4.206}, "sites": [["Cs", "1a", 0, 0, 0], ["Cl", "1b", 0.5, 0.5, 0.5]], "relaxed_in": "PBE", "starting_structure": "a measured one from the Crystallography Open Database"}, "notes_on_the_results": {"notes": ["Sound, from the elastic constants by the DFT code's PBE: in a polycrystal 2.55 km/s lengthwise and 1.41 in shear, from a bulk modulus of 14.4 GPa, a shear modulus of 7.4 GPa and a density of 3.76 g/cm³. Its acoustic impedance is 9.6 MRayl.", "The three waves' speeds in km/s are 2.94, 1.14 and 1.14 along a. Over all directions they range from 1.14 to 2.94.", "Debye temperature: 136 K, from a mean speed of 1.53 km/s, which is over the single crystal's directions and weights the slowest waves most.", "Cahill's model gives 0.26 W/(m K) at 300 K for the conductivity that its lattice would have as a glass, which is roughly the least that it could have.", "Slack's formula gives 1.7 W/(m K) at 300 K, for 2 atoms in the primitive cell and a Grüneisen parameter of 1.66, which is only guessed from Poisson's ratio, 0.28. No scattering of phonons was calculated."]}, "run_times": {"this_calculation": ["PBE relaxation in a fixed cell for the elastic constants, 2 runs (2 atoms, 256 k-points, 1 step): 1 s each on 4 vCPUs (Intel Xeon)."]}}